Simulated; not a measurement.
{"material": "amorphous SiO₂/largely crystalline HfO₂ with an oxide layer of 75% Pb and 25% Sr", "family": "dipole layers between amorphous silica and largely crystalline hafnia", "design": {"dopant": "Pb", "codopant": "Sr", "share": 25}, "added_cations_1e14_per_cm2": {"Pb": 5.44, "Sr": 1.81}, "method": "Learned potentials made this structure. NEP89 quenched the two films, and PET-MAD relaxed them, and then, with every mass set to 25 u, melted the middle of the stack at 5000 K, held it at 3200 K for 4.5 ps, cooled it to 1400 K in 9 ps and then to 100 K, and relaxed it. r²SCAN at 500 eV (PAW, Γ point, dipole correction) then relaxed it for up to 12 steps, towards 0.12 eV/Å. Atoms tagged 0 stayed where the potentials put them, and those tagged 2 moved as one body. The undoped stacks' and crystalline oxides' values were calculated beforehand in the DFT code, with the same PAW files. A threshold shift is the vacuum step of a blank, which is the same stack with a layer of HfO₂, less this stack's.", "check_against_measurements": "This method missed its check: for six elements, differences between mean shifts were 0.32 V off, where 0.25 was allowed and predicting no change gives 0.44. That supports a large change's direction, and not its size. The other quantities are unchecked. No measured shift was compared for Pb. Measured with Sr alone, in other stacks: the most negative of five caps of unknown dose (Kirsch et al., Applied Physics Letters, 2008), whose shifts were 0.25 to 0.6 V in size (Sivasubramani et al., VLSI Symposium 2007).", "limits": "There is no silicon channel, gate metal or fixed charge, and the layer was put at the interface by hand. The potentials have no explicit long-range electrostatics. PET-MAD's energies favour large dipoles more than r²SCAN's do, so it probably exaggerates differences between layers. The slab's free faces can set its gap. The melt's height is fixed by an assumed volume for each oxide, which the added thickness mostly repeats.", "note": "This is one small glass. Its step scatters from glass to glass by 0.6 to 1.2 V, depending on the layer, so only the mean of many is a prediction. A state's shares are as the DFT code divides it among the atoms, and another division would give other shares.", "zero_of_the_shifts": "The blank only adds HfO₂ to HfO₂, which should shift nothing, yet its vacuum step lies 0.26 ± 0.05 V from that of the stack with no layer, for an unknown cause. So the zero of these shifts is unsure by about that much, and those from the blank were mostly more negative than the measured ones.", "threshold_shift_of_all_cells_V": {"mean": -1.01, "standard_error": 0.082, "cells": 128, "mean_from_the_stack_with_no_layer": -0.745}, "r2SCAN": {"vacuum_step_hafnia_less_silica_eV": 0.912, "slab_gap_eV": 2.384, "highest_filled_state_shares": {"Si": 0.0, "O": 0.73, "Hf": 0.05, "Pb": 0.21, "Sr": 0.0}, "lowest_empty_state_shares": {"Si": 0.05, "O": 0.42, "Hf": 0.0, "Pb": 0.53, "Sr": 0.0}, "threshold_shift_V": -2.538, "largest_force_left_eV_per_angstrom": 1.866, "dopants": {"Pb": {"effective_coordination_number": 4.03, "oxygen_bond_angstrom": 2.378, "share_of_its_oxygens_on_Si": 0.45, "share_of_its_oxygens_on_Hf": 0.64}, "Sr": {"effective_coordination_number": 6.14, "oxygen_bond_angstrom": 2.604, "share_of_its_oxygens_on_Si": 0.62, "share_of_its_oxygens_on_Hf": 0.54}}, "Si_O_Si_bridges": 43, "oxygens_on_one_Si": 10, "O_O_bonds": 0}, "structure_from_the_learned_potentials": {"cell_angstrom": [10.5, 10.5, 30.0], "elements": "Si Si O O Si O O Si O Si Si Si O O O O Si Si O O O O Si O O O O O Si O Si O O O O O Si O Si O Si O O O O O O O O O Si O Si Si Si Si O Si O O O O O Si Si O O O O O O Si O O O O O O Hf O O O O O Hf O O Hf O Hf O O Hf O O O Hf Hf O Hf Hf O O Hf O O O O Hf Hf O Hf Hf Hf O O O O Hf O O O O O O O Hf O Hf Hf O O Hf O O O O Hf Hf Hf O Hf O O O Pb O Pb O Pb Sr Pb O O Sr Pb O Pb O O", "tags": "1001111011100101110100101010010110101001110001111110100011100001001110101122122121122222211111211212222112122221212111122211111121222121212111221111111111111111", "positions_angstrom": [[4.144, 4.898, 14.454], [10.06, 7.42, 6.568], [2.42, 7.739, 7.706], [3.739, 7.804, 9.955], [8.29, 1.006, 11.982], [0.576, 3.384, 9.808], [6.025, 6.422, 9.613], [6.4, 3.985, 7.114], [5.695, 9.224, 10.298], [1.647, 0.898, 12.423], [8.185, 0.774, 15.104], [7.18, 6.887, 6.262], [9.618, 8.591, 7.62], [2.526, 1.082, 13.699], [2.889, 2.609, 8.63], [0.544, 9.435, 10.06], [10.346, 3.209, 11.273], [7.16, 5.183, 9.705], [6.654, 5.325, 6.172], [10.072, 4.772, 11.822], [2.307, 5.9, 5.911], [6.117, 7.909, 5.531], [6.402, 6.585, 13.21], [0.992, 3.598, 7.104], [3.98, 4.321, 10.312], [8.722, 7.001, 5.702], [10.052, 7.557, 11.685], [6.251, 1.048, 8.678], [8.091, 9.01, 7.984], [4.038, 3.519, 15.267], [3.432, 8.661, 8.556], [2.179, 0.806, 10.856], [5.682, 5.204, 13.74], [0.709, 1.144, 8.552], [6.789, 4.216, 10.907], [4.889, 4.062, 7.684], [9.139, 6.156, 11.58], [2.571, 5.163, 8.385], [4.986, 8.916, 6.156], [0.822, 9.939, 12.587], [1.542, 0.115, 9.518], [8.979, 10.05, 11.776], [0.806, 8.001, 5.664], [0.138, 6.085, 7.329], [6.625, 2.439, 6.533], [6.739, 7.948, 16.952], [6.858, 0.878, 11.201], [7.93, 6.284, 12.666], [9.031, 2.253, 11.232], [8.55, 5.996, 10.081], [5.329, 7.633, 10.442], [2.778, 10.134, 8.549], [10.329, 9.186, 11.521], [1.266, 2.675, 8.439], [3.678, 4.028, 8.75], [6.469, 0.862, 7.053], [6.52, 7.659, 14.382], [6.559, 8.817, 15.574], [9.715, 1.148, 15.613], [7.447, 4.266, 8.314], [7.717, 10.283, 6.997], [4.834, 8.659, 7.762], [3.55, 8.438, 5.469], [6.638, 10.471, 9.881], [1.484, 5.181, 7.159], [7.299, 7.582, 7.747], [0.776, 2.38, 12.353], [7.972, 9.641, 9.446], [8.022, 1.284, 13.541], [5.354, 0.035, 6.128], [5.438, 7.2, 12.005], [2.321, 7.546, 6.092], [2.761, 6.532, 18.77], [10.478, 0.881, 20.557], [3.733, 4.406, 24.48], [6.179, 7.9, 24.527], [5.423, 6.126, 18.692], [6.498, 6.148, 22.715], [7.615, 0.9, 22.995], [2.828, 2.4, 18.799], [3.778, 6.145, 22.519], [2.668, 9.58, 18.89], [2.634, 7.915, 20.919], [9.032, 9.648, 22.518], [7.616, 4.399, 23.001], [8.986, 7.9, 24.476], [3.732, 0.901, 24.47], [2.367, 7.897, 22.997], [6.174, 0.895, 24.52], [1.474, 0.876, 18.995], [7.329, 1.663, 16.141], [5.402, 9.796, 18.808], [9.304, 9.676, 20.383], [10.16, 4.049, 16.215], [8.98, 0.902, 24.472], [7.929, 6.267, 18.912], [1.351, 7.968, 19.312], [10.28, 6.148, 24.104], [0.174, 9.596, 18.645], [2.367, 4.399, 23.001], [5.032, 9.646, 24.099], [6.497, 2.65, 22.713], [1.252, 9.648, 22.717], [6.669, 4.43, 19.081], [1.873, 0.949, 16.85], [6.177, 4.395, 24.531], [5.146, 7.904, 20.51], [9.026, 2.653, 22.519], [5.029, 6.146, 24.107], [2.364, 0.9, 22.999], [3.777, 2.656, 22.52], [9.319, 6.172, 20.373], [7.618, 7.898, 23.0], [4.008, 2.686, 20.376], [1.248, 6.147, 22.71], [7.905, 9.734, 18.934], [10.424, 7.942, 20.743], [7.88, 7.941, 20.829], [9.398, 2.62, 20.402], [8.984, 4.406, 24.477], [3.78, 9.646, 22.514], [1.247, 2.648, 22.71], [2.63, 0.86, 20.831], [0.028, 6.523, 18.616], [2.698, 4.424, 20.794], [10.371, 4.392, 20.301], [8.952, 2.749, 17.059], [5.267, 9.731, 15.63], [10.279, 9.647, 24.106], [4.013, 6.117, 20.352], [0.929, 7.896, 24.527], [0.923, 0.9, 24.528], [5.029, 2.648, 24.106], [7.988, 2.493, 18.944], [0.927, 4.396, 24.527], [7.877, 4.41, 20.783], [3.736, 7.899, 24.469], [4.02, 9.672, 20.408], [10.278, 2.649, 24.104], [6.653, 7.99, 19.106], [5.51, 2.565, 18.748], [6.604, 0.882, 19.369], [6.503, 9.647, 22.707], [9.026, 6.15, 22.518], [5.173, 0.929, 20.763], [8.941, 6.106, 16.731], [7.928, 0.886, 20.919], [5.199, 3.202, 11.969], [3.653, 6.2, 15.231], [1.427, 4.439, 18.545], [1.55, 2.882, 15.026], [4.122, 7.488, 16.938], [3.235, 4.639, 13.08], [5.181, 4.398, 20.522], [4.513, 1.423, 16.478], [2.484, 5.715, 11.345], [7.65, 4.317, 17.217], [0.685, 9.906, 16.062], [7.936, 9.677, 15.21], [10.438, 2.306, 18.478]]}, "structure_after_r2SCAN": {"cell_angstrom": [10.5, 10.5, 30.0], "elements": "Si Si O O Si O O Si O Si Si Si O O O O Si Si O O O O Si O O O O O Si O Si O O O O O Si O Si O Si O O O O O O O O O Si O Si Si Si Si O Si O O O O O Si Si O O O O O O Si O O O O O O Hf O O O O O Hf O O Hf O Hf O O Hf O O O Hf Hf O Hf Hf O O Hf O O O O Hf Hf O Hf Hf Hf O O O O Hf O O O O O O O Hf O Hf Hf O O Hf O O O O Hf Hf Hf O Hf O O O Pb O Pb O Pb Sr Pb O O Sr Pb O Pb O O", "tags": "1001111011100101110100101010010110101001110001111110100011100001001110101122122121122222211111211212222112122221212111122211111121222121212111221111111111111111", "positions_angstrom": [[4.734, 4.951, 14.32], [10.06, 7.42, 6.568], [2.42, 7.739, 7.706], [3.799, 7.81, 9.954], [8.412, 1.154, 11.924], [0.629, 3.466, 9.736], [6.077, 6.437, 9.637], [6.4, 3.985, 7.114], [5.694, 9.307, 10.236], [1.703, 0.991, 12.343], [8.806, 1.262, 14.948], [7.18, 6.887, 6.262], [9.618, 8.591, 7.62], [2.673, 1.161, 13.572], [2.889, 2.609, 8.63], [0.585, 9.469, 10.04], [10.443, 3.3, 11.202], [7.178, 5.143, 9.757], [6.654, 5.325, 6.172], [10.218, 4.852, 11.744], [2.307, 5.9, 5.911], [6.117, 7.909, 5.531], [6.773, 7.03, 13.136], [0.992, 3.598, 7.104], [3.997, 4.344, 10.282], [8.722, 7.001, 5.702], [10.14, 7.635, 11.597], [6.251, 1.048, 8.678], [8.091, 9.01, 7.984], [5.05, 3.347, 14.346], [3.432, 8.661, 8.556], [2.251, 0.852, 10.794], [6.055, 5.993, 14.165], [0.709, 1.144, 8.552], [6.768, 4.191, 10.953], [4.889, 4.062, 7.684], [9.276, 6.206, 11.473], [2.571, 5.163, 8.385], [4.986, 8.916, 6.156], [0.897, 10.036, 12.541], [1.565, 0.14, 9.502], [9.058, 10.168, 11.749], [0.806, 8.001, 5.664], [0.138, 6.085, 7.329], [6.625, 2.439, 6.533], [7.443, 8.51, 16.458], [6.963, 0.951, 11.179], [8.104, 6.316, 12.552], [9.164, 2.318, 11.063], [8.61, 5.956, 10.018], [5.421, 7.699, 10.42], [2.778, 10.134, 8.549], [10.38, 9.263, 11.506], [1.266, 2.675, 8.439], [3.678, 4.028, 8.75], [6.469, 0.862, 7.053], [7.272, 8.352, 13.848], [7.345, 9.415, 15.125], [10.334, 1.837, 15.146], [7.447, 4.266, 8.314], [7.717, 10.283, 6.997], [4.834, 8.659, 7.762], [3.55, 8.438, 5.469], [6.695, 10.518, 9.89], [1.484, 5.181, 7.159], [7.299, 7.582, 7.747], [0.917, 2.497, 12.248], [8.004, 9.647, 9.446], [8.27, 1.654, 13.431], [5.354, 0.035, 6.128], [5.646, 7.39, 11.985], [2.321, 7.546, 6.092], [3.637, 7.312, 18.143], [11.377, 1.646, 20.031], [4.662, 5.168, 23.9], [7.107, 8.662, 23.947], [6.17, 6.7, 18.039], [7.427, 6.91, 22.135], [8.544, 1.662, 22.415], [3.713, 3.108, 18.204], [4.706, 6.907, 21.939], [3.565, 10.364, 18.308], [3.548, 8.658, 20.316], [9.961, 10.41, 21.938], [8.544, 5.161, 22.421], [9.915, 8.662, 23.896], [4.661, 1.663, 23.89], [3.295, 8.659, 22.417], [7.102, 1.658, 23.94], [2.328, 1.623, 18.494], [8.094, 2.064, 16.149], [6.288, 10.559, 18.192], [10.195, 10.425, 19.832], [10.964, 4.735, 15.696], [9.908, 1.664, 23.892], [8.75, 6.984, 18.354], [2.226, 8.735, 18.736], [11.209, 6.91, 23.524], [1.045, 10.354, 18.116], [3.296, 5.161, 22.421], [5.96, 10.408, 23.519], [7.426, 3.412, 22.133], [2.181, 10.411, 22.137], [7.535, 5.132, 18.555], [2.606, 1.602, 16.365], [7.106, 5.157, 23.951], [6.05, 8.617, 19.873], [9.954, 3.415, 21.939], [5.958, 6.908, 23.527], [3.292, 1.662, 22.42], [4.705, 3.418, 21.94], [10.193, 6.93, 19.806], [8.547, 8.66, 22.421], [4.914, 3.421, 19.792], [2.176, 6.909, 22.13], [8.795, 10.44, 18.356], [11.341, 8.696, 20.19], [8.803, 8.696, 20.246], [10.303, 3.407, 19.879], [9.913, 5.168, 23.897], [4.708, 10.408, 21.934], [2.175, 3.41, 22.13], [3.551, 1.616, 20.26], [0.885, 7.296, 18.035], [3.601, 5.191, 20.19], [11.261, 5.166, 19.768], [9.749, 3.446, 16.574], [6.232, 10.522, 15.006], [11.208, 10.409, 23.526], [4.88, 6.83, 19.794], [1.857, 8.658, 23.947], [1.851, 1.662, 23.948], [5.957, 3.41, 23.526], [8.852, 3.337, 18.46], [1.856, 5.158, 23.947], [8.786, 5.188, 20.244], [4.664, 8.661, 23.889], [4.932, 10.415, 19.82], [11.206, 3.411, 23.524], [7.549, 8.767, 18.531], [6.372, 3.338, 18.21], [7.536, 1.644, 18.727], [7.431, 10.409, 22.127], [9.954, 6.912, 21.938], [6.091, 1.663, 20.133], [9.759, 6.786, 16.166], [8.829, 1.623, 20.312], [5.13, 2.965, 11.989], [3.876, 5.472, 15.62], [2.276, 5.184, 17.948], [2.195, 3.356, 14.742], [4.948, 7.416, 16.319], [3.816, 4.976, 12.917], [6.096, 5.154, 20.022], [5.192, 1.713, 16.282], [2.626, 5.799, 11.254], [8.439, 5.007, 16.614], [1.425, 10.506, 15.595], [8.845, 10.148, 14.989], [11.271, 3.046, 17.927]]}, "run_times": ["melt and quench of 2 cells with the learned potential PET-MAD, 64 runs (160 atoms): 2,044 to 4,398 s each on 4 vCPUs (AMD EPYC, Intel Xeon).", "r²SCAN relaxation, 128 runs (160 atoms): 132 to 1,260 s each on 16 vCPUs (AMD EPYC, Intel Xeon).", "HSE06 single point, 4 runs (160 atoms): 402 to 963 s each on 16 vCPUs (AMD EPYC, Intel Xeon)."]}